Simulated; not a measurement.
{"formula": "C16H28MnN10O10", "space_group": "P-1", "property": "electric field gradients and quadrupole couplings", "method": {"name": "r²SCAN+rVV10", "program": "dft", "known_error": "In our tests on 74 crystals, none a known magnet or with a U, 83 quadrupole couplings lay typically 10% from the measured ones, but small ones can be far off, and in four salts with nearly degenerate d orbitals Fe's Mössbauer splittings were mostly 1.6 to 3 times too large."}, "notes": ["The gradients are for atoms at rest. Vzz is the tensor's principal value of largest size. A coupling is the size of eQVzz/h, for the isotope's tabulated quadrupole moment Q (Stone, IAEA, INDC(NDS)-0833, 2021). A site's number counts its element's sites in the structure's order.", "The gradients are those of the magnetic state, whose order, uneven filling of the orbitals or slight distortion can give a site a gradient or an asymmetry that the structure's symmetry forbids. Where it makes a site's atoms differ, the largest is given. An NQR line leaves out the hyperfine field of that order, which would split it.", "Our tests had no ²H, and no ¹⁴N in a molecule. Where water or a CH₃, NH₃ or NH₄ group turns, a measured coupling is an average, and can be far smaller.", "The remaining notes are on the crystal's structure and ground state.", "Without a U, the gap in r²SCAN+rVV10 of a compound with moments on an open d shell can be several times too narrow.", "r²SCAN+rVV10 can choose the wrong magnetic order, or give one to a crystal that really has none."], "caution": "Some of these results are doubtful; see the notes after them.", "values": {"sites": {"Mn": {"Vzz_1e21_V_per_m2": -2.1, "asymmetry": 0.93, "Vzz_axis": "towards a neighbouring N", "isotope": "55Mn", "quadrupole_coupling_size_MHz": 16.8, "highest_NQR_line_MHz": 4.49}, "C1": {"Vzz_1e21_V_per_m2": -1.92, "asymmetry": 0.25}, "C2": {"Vzz_1e21_V_per_m2": 3.57, "asymmetry": 0.56}, "C3": {"Vzz_1e21_V_per_m2": -2.08, "asymmetry": 0.12}, "C4": {"Vzz_1e21_V_per_m2": -1.45, "asymmetry": 0.35}, "C5": {"Vzz_1e21_V_per_m2": -2.36, "asymmetry": 0.62}, "C6": {"Vzz_1e21_V_per_m2": -2.48, "asymmetry": 0.12}, "C7": {"Vzz_1e21_V_per_m2": 3.8, "asymmetry": 0.23}, "C8": {"Vzz_1e21_V_per_m2": 3.56, "asymmetry": 0.3}, "O1": {"Vzz_1e21_V_per_m2": -13.8, "asymmetry": 0.79, "isotope": "17O", "quadrupole_coupling_size_MHz": 8.55, "highest_NQR_line_MHz": 2.34}, "O2": {"Vzz_1e21_V_per_m2": -12.6, "asymmetry": 0.73, "isotope": "17O", "quadrupole_coupling_size_MHz": 7.81, "highest_NQR_line_MHz": 2.16}, "O3": {"Vzz_1e21_V_per_m2": -12.9, "asymmetry": 0.8, "isotope": "17O", "quadrupole_coupling_size_MHz": 8.01, "highest_NQR_line_MHz": 2.19}, "O4": {"Vzz_1e21_V_per_m2": -12.4, "asymmetry": 0.56, "isotope": "17O", "quadrupole_coupling_size_MHz": 7.65, "highest_NQR_line_MHz": 2.18}, "O5": {"Vzz_1e21_V_per_m2": -12.7, "asymmetry": 0.62, "isotope": "17O", "quadrupole_coupling_size_MHz": 7.87, "highest_NQR_line_MHz": 2.22}, "N1": {"Vzz_1e21_V_per_m2": -6.19, "asymmetry": 0.24, "isotope": "14N", "quadrupole_coupling_size_MHz": 3.06, "highest_NQR_line_MHz": 2.48}, "N2": {"Vzz_1e21_V_per_m2": -4.86, "asymmetry": 0.22, "isotope": "14N", "quadrupole_coupling_size_MHz": 2.4, "highest_NQR_line_MHz": 1.93}, "N3": {"Vzz_1e21_V_per_m2": -8.44, "asymmetry": 0.31, "isotope": "14N", "quadrupole_coupling_size_MHz": 4.17, "highest_NQR_line_MHz": 3.45}, "N4": {"Vzz_1e21_V_per_m2": -8.15, "asymmetry": 0.92, "isotope": "14N", "quadrupole_coupling_size_MHz": 4.03, "highest_NQR_line_MHz": 3.94}, "N5": {"Vzz_1e21_V_per_m2": -5.3, "asymmetry": 0.54, "isotope": "14N", "quadrupole_coupling_size_MHz": 2.62, "highest_NQR_line_MHz": 2.31}, "H1": {"Vzz_1e21_V_per_m2": 2.86, "asymmetry": 0.12, "isotope": "2H", "quadrupole_coupling_size_MHz": 0.197, "highest_NQR_line_MHz": 0.154}, "H2": {"Vzz_1e21_V_per_m2": 2.63, "asymmetry": 0.07, "isotope": "2H", "quadrupole_coupling_size_MHz": 0.181, "highest_NQR_line_MHz": 0.139}, "H3": {"Vzz_1e21_V_per_m2": 3.18, "asymmetry": 0.15, "isotope": "2H", "quadrupole_coupling_size_MHz": 0.22, "highest_NQR_line_MHz": 0.173}, "H4": {"Vzz_1e21_V_per_m2": 2.96, "asymmetry": 0.13, "isotope": "2H", "quadrupole_coupling_size_MHz": 0.204, "highest_NQR_line_MHz": 0.16}, "H5": {"Vzz_1e21_V_per_m2": 3.84, "asymmetry": 0.12, "isotope": "2H", "quadrupole_coupling_size_MHz": 0.265, "highest_NQR_line_MHz": 0.207}, "H6": {"Vzz_1e21_V_per_m2": 3.21, "asymmetry": 0.13, "isotope": "2H", "quadrupole_coupling_size_MHz": 0.222, "highest_NQR_line_MHz": 0.173}, "H7": {"Vzz_1e21_V_per_m2": 2.55, "asymmetry": 0.07, "isotope": "2H", "quadrupole_coupling_size_MHz": 0.176, "highest_NQR_line_MHz": 0.135}, "H8": {"Vzz_1e21_V_per_m2": 2.96, "asymmetry": 0.07, "isotope": "2H", "quadrupole_coupling_size_MHz": 0.205, "highest_NQR_line_MHz": 0.157}, "H9": {"Vzz_1e21_V_per_m2": 3.21, "asymmetry": 0.14, "isotope": "2H", "quadrupole_coupling_size_MHz": 0.222, "highest_NQR_line_MHz": 0.174}, "H10": {"Vzz_1e21_V_per_m2": 3.49, "asymmetry": 0.13, "isotope": "2H", "quadrupole_coupling_size_MHz": 0.241, "highest_NQR_line_MHz": 0.189}, "H11": {"Vzz_1e21_V_per_m2": 2.9, "asymmetry": 0.11, "isotope": "2H", "quadrupole_coupling_size_MHz": 0.201, "highest_NQR_line_MHz": 0.156}, "H12": {"Vzz_1e21_V_per_m2": 2.68, "asymmetry": 0.09, "isotope": "2H", "quadrupole_coupling_size_MHz": 0.185, "highest_NQR_line_MHz": 0.143}, "H13": {"Vzz_1e21_V_per_m2": 2.74, "asymmetry": 0.07, "isotope": "2H", "quadrupole_coupling_size_MHz": 0.189, "highest_NQR_line_MHz": 0.145}, "H14": {"Vzz_1e21_V_per_m2": 2.87, "asymmetry": 0.08, "isotope": "2H", "quadrupole_coupling_size_MHz": 0.199, "highest_NQR_line_MHz": 0.153}}}, "structure": {"cell": {"a": 7.55, "b": 9.028, "c": 9.112, "alpha": 95.95, "beta": 106.97, "gamma": 96.16}, "sites": [["Mn", "1a", 0, 0, 0], ["C", "2i", 0.0764, 0.857, 0.3181], ["C", "2i", 0.1411, 0.7887, 0.5867], ["C", "2i", 0.2503, 0.0725, 0.3621], ["C", "2i", 0.2554, 0.6633, 0.6005], ["C", "2i", 0.276, 0.0221, 0.5022], ["C", "2i", 0.3995, 0.6363, 0.7231], ["C", "2i", 0.4366, 0.3171, 0.8613], ["C", "2i", 0.454, 0.6001, 0.2308], ["O", "2i", 0.0084, 0.5378, 0.8173], ["O", "2i", 0.1178, 0.2357, 0.0615], ["O", "2i", 0.257, 0.9622, 0.9463], ["O", "2i", 0.3095, 0.3775, 0.8959], ["O", "2i", 0.4836, 0.1929, 0.8966], ["N", "2i", 0.1253, 0.9685, 0.2476], ["N", "2i", 0.1645, 0.885, 0.4722], ["N", "2i", 0.2121, 0.5411, 0.4897], ["N", "2i", 0.3196, 0.4406, 0.5373], ["N", "2i", 0.4343, 0.4982, 0.6785], ["H", "2i", 0.0213, 0.2435, 0.7369], ["H", "2i", -0.0067, 0.7417, 0.5531], ["H", "2i", 0.0574, 0.4927, 0.2941], ["H", "2i", 0.0556, 0.3147, 0.1018], ["H", "2i", 0.1281, 0.5007, 0.8397], ["H", "2i", 0.1879, 0.2842, 0.9994], ["H", "2i", 0.1751, 0.8591, 0.6986], ["H", "2i", 0.309, 0.1772, 0.3366], ["H", "2i", 0.3373, 0.0516, 0.9362], ["H", "2i", 0.3381, 0.9028, 0.0135], ["H", "2i", 0.3615, 0.0683, 0.6184], ["H", "2i", 0.3258, 0.5348, 0.1509], ["H", "2i", 0.4155, 0.6804, 0.3097], ["H", "2i", 0.4738, 0.7007, 0.8348]], "relaxed_in": "r²SCAN+rVV10", "starting_structure": "a measured one from the Crystallography Open Database"}, "ground_state": {"method": "r²SCAN+rVV10", "program": "dft", "energy_above_hull_meV_per_atom": 193, "magnetic_order": "ferromagnetic", "kind_of_order_is_decided_in_this_method": false}, "notes_on_the_results": {"notes": ["By Löwdin's projections, Mn's d orbitals hold 5.22 electrons, and dxy + dx²−y² − (dxz + dyz)/2 − dz² is −0.02, with z along the axis of Vzz. These counts move charge from anions to cations, so they compare only between sites with like neighbours, and to about 0.03 electron. A positive imbalance makes Vzz more positive, but uneven p orbitals, which aren't counted, often outweigh it.", "Where the asymmetry is near 1, Vzz's sign and axis say little.", "The remaining notes are on the crystal's structure and ground state.", "Its volume ends 6% smaller than in the measured structure from which it began. The calculation leaves out thermal and zero-point expansion.", "The magnetic order is undecided, since the lowest states are too close to rank with confidence. The spins lie 7.6 Å or more apart and hardly couple, so they would be paramagnetic at all but the lowest temperatures."]}, "run_times": {"this_property": ["r²SCAN+rVV10 single point with electric field gradients (65 atoms, 72 k-points, spin-polarised): 2.2 min on 16 vCPUs (Intel Xeon).", "r²SCAN+rVV10 single point (65 atoms, 72 k-points, spin-polarised): 2.5 min on 16 vCPUs (AMD EPYC).", "Together these used 77 vCPU-minutes."]}}